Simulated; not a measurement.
{"series": "Core levels of the products of the adsorption of chlorinating gases on aminated monoclinic HfO₂(001), with 3.8 bridging NH₂ and 3.8 bridging OH per nm²", "what_changes": "the gas", "about": "These values are gathered from the members' own records, and the series may have further members that aren't given here. A pair of members is compared in the methods that have both. The methods disagree on it if two put it in opposite orders, each by more than any stated margin, and it's otherwise too close to tell if one is within that margin. Signs are counted likewise. A percentage is null where the mean size is within the margin. Agreement between methods doesn't show that they're right.", "quantities": [{"quantity": "Cl 2p3/2 binding energy from the clean face's vacuum level, in eV", "methods_and_checks": ["Plane-wave PAW DFT in VASP 6.6.1, as the difference of total energies with and without a core hole, corrected on a surface for the hole's periodic images. Each functional takes the same structure, which r²SCAN+rVV10 in our DFT code relaxed, mostly from a learned potential's proposal. Each element's binding energies are tied to one measured line, so the functionals' agreement on their size shows little, and it's their changes between members that test them. The runs have a frozen core, and on our test molecules r²SCAN's 2p shifts of Al, Si, P and S were on average 6 to 7% larger than all-electron PySCF's, by up to 0.6 eV, and some metals' were off by as large a share or more. A small shift whose initial- and final-state parts nearly cancel can be off by a larger one. A member with unlike atoms of an element gives the sort that its note names. Unless the quantity names an element, that atom can be of another element from one member to the next, as the one that binds comes first. Outside metals each face has its own zero, its vacuum level, so a change of binding energy between faces includes that of their potentials, and spectra wouldn't show it as it stands. Members can differ in their site and coverage, and their own records have the known errors."], "members": [{"member": "HCl", "note": "2p3/2 of Cl, bonded to Hf of the surface; its sort is unchecked against measurements", "r²SCAN": 202.26, "HSE06": 202.26, "PBEsol": 202.35}, {"member": "Cl2", "note": "2p3/2 of Cl, bonded to Hf of the surface; its sort is unchecked against measurements", "r²SCAN": 202.16, "HSE06": 202.16, "PBEsol": 202.25}], "agreement": {"margin": 0.1, "all methods": {"on_each_member's_sign": {"agree": 2, "disagree": 0}, "on_each_pair's_order": {"agree": 0, "disagree": 0, "too_close_to_tell": 1}}, "HSE06 against r²SCAN": {"on_each_member's_sign": {"agree": 2, "disagree": 0}, "on_each_pair's_order": {"agree": 0, "disagree": 0, "too_close_to_tell": 1}, "mean_difference": 0.0, "mean_absolute_difference_as_percent_of_the_mean_size": 0.0, "mean_absolute_difference_in_changes_between_members_as_percent_of_their_mean_size": null}, "PBEsol against r²SCAN": {"on_each_member's_sign": {"agree": 2, "disagree": 0}, "on_each_pair's_order": {"agree": 0, "disagree": 0, "too_close_to_tell": 1}, "mean_difference": 0.09, "mean_absolute_difference_as_percent_of_the_mean_size": 0.0, "mean_absolute_difference_in_changes_between_members_as_percent_of_their_mean_size": null}}}, {"quantity": "shift of the named atom's line from the free molecule's, in eV", "methods_and_checks": ["Plane-wave PAW DFT in VASP 6.6.1, as the difference of total energies with and without a core hole, corrected on a surface for the hole's periodic images. Each functional takes the same structure, which r²SCAN+rVV10 in our DFT code relaxed, mostly from a learned potential's proposal. Each element's binding energies are tied to one measured line, so the functionals' agreement on their size shows little, and it's their changes between members that test them. The runs have a frozen core, and on our test molecules r²SCAN's 2p shifts of Al, Si, P and S were on average 6 to 7% larger than all-electron PySCF's, by up to 0.6 eV, and some metals' were off by as large a share or more. A small shift whose initial- and final-state parts nearly cancel can be off by a larger one. A member with unlike atoms of an element gives the sort that its note names. Unless the quantity names an element, that atom can be of another element from one member to the next, as the one that binds comes first. Outside metals each face has its own zero, its vacuum level, so a change of binding energy between faces includes that of their potentials, and spectra wouldn't show it as it stands. Members can differ in their site and coverage, and their own records have the known errors."], "members": [{"member": "HCl", "note": "2p3/2 of Cl, bonded to Hf of the surface; counted from free HCl's Cl bonded to H; its sort is unchecked against measurements", "r²SCAN": -5.13, "HSE06": -5.13, "PBEsol": -5.04}, {"member": "Cl2", "note": "2p3/2 of Cl, bonded to Hf of the surface; counted from free Cl2's Cl bonded to Cl; its sort is unchecked against measurements", "r²SCAN": -5.76, "HSE06": -5.73, "PBEsol": -5.66}], "agreement": {"margin": 0.1, "all methods": {"on_each_member's_sign": {"agree": 2, "disagree": 0}, "on_each_pair's_order": {"agree": 1, "disagree": 0}}, "HSE06 against r²SCAN": {"on_each_member's_sign": {"agree": 2, "disagree": 0}, "on_each_pair's_order": {"agree": 1, "disagree": 0}, "mean_difference": 0.015, "mean_absolute_difference_as_percent_of_the_mean_size": 0.3, "mean_absolute_difference_in_changes_between_members_as_percent_of_their_mean_size": 4.8}, "PBEsol against r²SCAN": {"on_each_member's_sign": {"agree": 2, "disagree": 0}, "on_each_pair's_order": {"agree": 1, "disagree": 0}, "mean_difference": 0.095, "mean_absolute_difference_as_percent_of_the_mean_size": 1.7, "mean_absolute_difference_in_changes_between_members_as_percent_of_their_mean_size": 1.6}}}, {"quantity": "shift from the substrate's own line, of a surface atom that the species has changed, in eV", "methods_and_checks": ["Plane-wave PAW DFT in VASP 6.6.1, as the difference of total energies with and without a core hole, corrected on a surface for the hole's periodic images. Each functional takes the same structure, which r²SCAN+rVV10 in our DFT code relaxed, mostly from a learned potential's proposal. Each element's binding energies are tied to one measured line, so the functionals' agreement on their size shows little, and it's their changes between members that test them. The runs have a frozen core, and on our test molecules r²SCAN's 2p shifts of Al, Si, P and S were on average 6 to 7% larger than all-electron PySCF's, by up to 0.6 eV, and some metals' were off by as large a share or more. A small shift whose initial- and final-state parts nearly cancel can be off by a larger one. A member with unlike atoms of an element gives the sort that its note names. Unless the quantity names an element, that atom can be of another element from one member to the next, as the one that binds comes first. Outside metals each face has its own zero, its vacuum level, so a change of binding energy between faces includes that of their potentials, and spectra wouldn't show it as it stands. Members can differ in their site and coverage, and their own records have the known errors."], "members": [{"member": "HCl", "note": "4f7/2 of surface Hf bonded to 5 O and N, and to Cl of the species; its sort is unchecked against measurements", "r²SCAN": 0.19, "HSE06": 0.2, "PBEsol": 0.17}, {"member": "Cl2", "note": "4f7/2 of surface Hf bonded to 5 O and N, and to Cl of the species; its sort is unchecked against measurements", "r²SCAN": 0.16, "HSE06": 0.18, "PBEsol": 0.13}], "agreement": {"margin": 0.1, "all methods": {"on_each_member's_sign": {"agree": 2, "disagree": 0}, "on_each_pair's_order": {"agree": 0, "disagree": 0, "too_close_to_tell": 1}}, "HSE06 against r²SCAN": {"on_each_member's_sign": {"agree": 2, "disagree": 0}, "on_each_pair's_order": {"agree": 0, "disagree": 0, "too_close_to_tell": 1}, "mean_difference": 0.015, "mean_absolute_difference_as_percent_of_the_mean_size": 8.6, "mean_absolute_difference_in_changes_between_members_as_percent_of_their_mean_size": null}, "PBEsol against r²SCAN": {"on_each_member's_sign": {"agree": 2, "disagree": 0}, "on_each_pair's_order": {"agree": 0, "disagree": 0, "too_close_to_tell": 1}, "mean_difference": -0.025, "mean_absolute_difference_as_percent_of_the_mean_size": 14.3, "mean_absolute_difference_in_changes_between_members_as_percent_of_their_mean_size": null}}}]}